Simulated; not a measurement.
{"formula": "Co4Ni15Pd", "space_group": "P4/mmm", "property": "magnetocrystalline anisotropy and orbital moments", "method": {"name": "r²SCAN with spin–orbit coupling, in the projected form, by second variation, summed by tetrahedra, without the spins' canting", "program": "dft", "known_error": "On 20 ferromagnetic metals in our tests, given their measured structures and orders, it had the measured easy direction for 16 and the anisotropy constant within a factor of two for 10, but another order can reverse its sign. r²SCAN has no unique form for spins that can tilt. On 60 random magnets with small cells, in the DFT code but with smearing, older PAW data and coarser k-meshes, the spin–orbit part in its multicollinear form, which we trust less, differed from the projected form's by a median of 21%, and had the other sign for 6."}, "notes": ["The anisotropy is for 0 K, and includes the dipolar energy. We haven't tested the orbital moments against measurements.", "An element's sites are numbered as they come in the structure.", "The remaining notes are on the crystal's structure and ground state.", "r²SCAN puts the magnetic metals Cr, Fe and Co too low in energy beside many of their compounds, so one that has been made can seem unstable, most of all where that element is among its competing phases.", "r²SCAN can give a metal moments that are too large, or that the real one lacks, and can choose the wrong order."], "structure": {"cell": {"a": 3.554, "c": 17.192}, "sites": [["Co", "2g", 0, 0, 0.2042], ["Co", "2g", 0, 0, 0.402], ["Ni", "1c", 0.5, 0.5, 0], ["Ni", "2e", 0, 0.5, 0.5], ["Ni", "2h", 0.5, 0.5, 0.2048], ["Ni", "2h", 0.5, 0.5, 0.4016], ["Ni", "4i", 0, 0.5, 0.1078], ["Ni", "4i", 0, 0.5, 0.3032], ["Pd", "1a", 0, 0, 0]], "relaxed_in": "r²SCAN", "starting_structure": "a calculated one from the Alexandria database"}, "values": {"anisotropy_constant_MJ_per_m3": -1.31, "anisotropy_energy_meV_per_magnetic_atom": -0.093, "easy_plane_at_right_angles_to": "c", "direction_is_clear_of_the_k_point_error": true, "field_that_turns_it_out_of_the_plane_T": 3.2, "spin_magnetisation_T": 1.04, "orbital_moments_μB": {"spins along c": {"Co1": 0.084, "Co2": 0.084, "Ni1": 0.061, "Ni2": 0.05, "Ni3": 0.038, "Ni4": 0.036, "Ni5": 0.053, "Ni6": 0.05, "Pd": 0.025}, "spins along a": {"Co1": 0.086, "Co2": 0.086, "Ni1": 0.059, "Ni2": 0.052, "Ni3": 0.05, "Ni4": 0.049, "Ni5": 0.057, "Ni6": 0.051, "Pd": 0.023}}}, "ground_state": {"method": "r²SCAN", "program": "dft", "energy_above_hull_meV_per_atom": 29, "magnetic_order": "ferromagnetic"}, "notes_on_the_results": {"notes": ["Spin–orbit coupling is added to the collinear state by second variation. In r²SCAN the spin moments within atomic spheres are Co1 2.08, Co2 2.06, Ni1 0.83, Ni2 0.86, Ni3 0.78, Ni4 0.72, Ni5 0.86, Ni6 0.85, Pd 0.24 μB. The magnetic atoms are taken to be those of Co1, Co2, Ni1, Ni2, Ni3, Ni4, Ni5 and Ni6.", "The spins lie in the plane at right angles to c. Along c they cost 0.093 meV per magnetic atom more, so K = −1.31 MJ/m³, to within about 0.04 from the k-points and how they are summed.", "In meV per magnetic atom, the energy along a less that along c is made of −0.087 from spin–orbit coupling in second variation with smearing, −0.005 from removing the smearing and −0.001 from the dipolar fields between the atoms (without a sample's shape). Half the change in each element's spin–orbit energy is Co +0.020, Ni −0.114, Pd +0.007. That splits what two elements cause together equally between them, and would add up to the first part if second order were exact.", "Orbital moments are means over a site's atoms, projected on orthogonalised (Löwdin) atomic orbitals, in second variation, and positive where parallel to the atom's spin.", "As a magnet it has no easy axis, and so no magnetic hardness.", "The dipolar part is summed over the spin density of the run without spin–orbit coupling. It leaves out each atom's field on itself, taking an atom to be all the points that lie nearest to it.", "In its projected form, r²SCAN sees the spin density only along the direction that is being tested, so a tilt of the spins away from that direction has no exchange field. Symmetry lets the spins cant when they lie along some of these directions. The projected form leaves out the energy of that canting, which can exceed the whole anisotropy, and reverse its sign.", "The finest k-mesh has 2,904 points. The directions' energies are summed on it by tetrahedra, which have no smearing but converge more slowly with the k-mesh. The density, the spin and orbital moments and the elements' shares have a Gaussian smearing of 0.1 eV. The PAW data and the cutoff, of 561 eV, are the defaults of the DFT code."]}, "run_times": {"this_property": ["r²SCAN single point (20 atoms, 363 k-points, spin-polarised): 44 s on 8 vCPUs (Intel Xeon).", "NumPy and SciPy, dipolar sum over the spin density: 8 s on 8 vCPUs (Intel Xeon).", "r²SCAN single point with force-theorem magnetic anisotropy, continued from the converged state (20 atoms, 363 k-points, 2,904-point k-mesh for the non-self-consistent bands, spin-polarised): 20 min on 8 vCPUs (Intel Xeon).", "Together these used 2.8 vCPU-hours."]}}